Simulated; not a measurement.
{"formula": "Sr2InO3F", "space_group": "P4/nmm", "property": "band gap under pressure", "method": {"name": "r²SCAN, from cells of slightly less and more volume with the shape and atoms relaxed, at 0 K", "program": "dft", "known_error": "In our tests of r²SCAN on nine mostly stiff crystals without moments, the gap's dE/d ln V was on average 1.0 eV from the measured one and its dE/dP 7 meV per GPa, though a soft crystal's error per GPa can be many times that."}, "notes": ["The remaining notes are on the crystal's structure and ground state.", "The gap in r²SCAN is typically 20 to 30% too narrow, by our tests."], "structure": {"origin_choice": 2, "cell": {"a": 4.101, "c": 13.103}, "sites": [["Sr", "2c", 0.25, 0.25, 0.1023], ["Sr", "2c", 0.25, 0.25, 0.3793], ["In", "2c", 0.25, 0.25, 0.7628], ["O", "2c", 0.25, 0.25, 0.9227], ["O", "4f", 0.75, 0.25, 0.2647], ["F", "2c", 0.25, 0.25, 0.5653]], "relaxed_in": "r²SCAN", "starting_structure": "a calculated one from the Open Quantum Materials Database"}, "values": {"gap_slope_with_pressure_meV_per_GPa": 38.4, "gap_slope_with_log_volume_eV": -3.91, "least_direct_gap_slope_with_log_volume_eV": -6.49, "hydrostatic_bulk_modulus_GPa": 102}, "ground_state": {"method": "r²SCAN", "program": "dft", "energy_above_hull_meV_per_atom": 76, "band_gap_eV": 2.73, "magnetic_order": "none"}, "notes_on_the_results": {"notes": ["With 2% less and more volume (steps of 0.02 in ln V), and the shape and atoms relaxed, the pressure changes by +2.13 and −1.94 GPa, which is a bulk modulus of 102 GPa. Each 1% of volume changes a by 0.32% and c by 0.36%.", "The r²SCAN gap changes by +77 meV when squeezed and by −79 meV when stretched, so dE/d ln V is −3.91 eV and dE/dP is 38.4 meV per GPa.", "The least direct gap changes by +131 meV when squeezed and by −129 meV when stretched, so its dE/d ln V is −6.49 eV and its dE/dP is 63.8 meV per GPa."]}, "run_times": {"this_property": ["r²SCAN relaxation in a fixed cell, 5 runs (14 atoms, 243 k-points): from 8 s (2 steps) to 15 s (5 steps) on 16 vCPUs (AMD EPYC), summing to 56 s.", "r²SCAN single point with band energies, 3 runs (14 atoms, 50 k-points, bands at 31 k-points): 11 s each on 4 vCPUs (Intel Xeon), summing to 33 s.", "Together these used 17 vCPU-minutes."]}}